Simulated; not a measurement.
{"formula": "C16H18", "space_group": "C2/c", "property": "effective masses", "method": {"name": "r²SCAN+rVV10 without spin–orbit coupling or phonons, as the bare bands' conductivity masses, averaged over each edge's carriers at 300 K", "program": "The DFT code and BoltzTraP2 26.3.1"}, "notes": ["A carrier's mass is the harmonic mean over directions.", "The distance to the next band is the least at one k-point, among the states within 0.1 eV of the edge.", "Coordinates of k are in the reciprocal axes of the conventional cell.", "The remaining notes are on the crystal's structure and ground state.", "In a crystal of molecules, the gap in r²SCAN+rVV10 was typically 35 to 45% narrower than by G₀W₀ in our tests."], "caution": "Some of these results are doubtful; see the notes after them.", "structure": {"cell": {"a": 13.07, "b": 6.404, "c": 14.221, "beta": 107.55}, "sites": [["C", "8f", 0.038, 0.1047, 0.1505], ["C", "8f", 0.0389, 0.0496, 0.7211], ["C", "8f", 0.0403, 0.2821, 0.369], ["C", "8f", 0.1108, 0.091, 0.0954], ["C", "8f", 0.1101, 0.2538, 0.0194], ["C", "8f", 0.1131, 0.2131, 0.7364], ["C", "8f", 0.1837, 0.0738, 0.6121], ["C", "8f", 0.1857, 0.2253, 0.6826], ["H", "8f", -0.0014, 0.4323, 0.3542], ["H", "8f", 0.0292, 0.2809, 0.9701], ["H", "8f", 0.0884, 0.2842, 0.4467], ["H", "8f", 0.0943, 0.272, 0.3241], ["H", "8f", 0.1141, 0.3306, 0.7916], ["H", "8f", 0.1394, 0.4038, 0.0544], ["H", "8f", 0.1606, 0.2073, 0.9745], ["H", "8f", 0.2396, 0.082, 0.5692], ["H", "8f", 0.2433, 0.3523, 0.6963]], "relaxed_in": "r²SCAN+rVV10", "starting_structure": "a measured one from the Crystallography Open Database"}, "values": {"electron_mass_mₑ": 2.3, "electron_masses_by_direction_mₑ": {"along b": 1.3, "at 20° from a": 2.7, "at 20° from the normal to the ab plane": 5.2}, "electron_density_of_states_mass_mₑ": 3.5, "effective_density_of_conduction_states_at_300_K_per_cm3": 1.6e+20, "conduction_bottom_at": "zone-boundary point k = (0.5, 0.5, −0.5)", "distance_to_the_next_conduction_band_eV": 0.0, "hole_mass_mₑ": 3.1, "hole_masses_by_direction_mₑ": {"along b": 1.5, "at 2° from [101]": 4.7, "at 3° from [10−1]": 10}, "hole_density_of_states_mass_mₑ": 3.5, "effective_density_of_valence_states_at_300_K_per_cm3": 1.7e+20, "valence_top_at": "zone-boundary point k = (1, 0, 0)", "distance_to_the_next_valence_band_eV": 0.0}, "ground_state": {"method": "r²SCAN+rVV10", "program": "dft", "energy_above_hull_meV_per_atom": 96, "magnetic_order": "none"}, "notes_on_the_results": {"notes": ["The remaining notes are on the crystal's structure and ground state.", "Its volume ends 9% smaller than in the measured structure from which it began. The calculation leaves out thermal and zero-point expansion."], "on_the_method": {"known_error": "We have no test on crystals of molecules or on bands as narrow as its holes', whose masses depend strongly on the functional, and whose real carriers often hop as small polarons."}}, "run_times": {"this_property": ["r²SCAN+rVV10 single point with band energies, 6 runs (68 atoms, 25 k-points): from 16 s (bands at 16 k-points) to 72 s (bands at 320 k-points) on 16 vCPUs (Intel Xeon), summing to 5.0 min.", "BoltzTraP2, band interpolation and Boltzmann transport (68 atoms, 11 bands, 539 irreducible k-points): 25 s on 4 vCPUs (AMD EPYC).", "Together these used 81 vCPU-minutes."]}}